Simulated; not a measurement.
{"formula": "MgB2", "space_group": "P6/mmm", "property": "the bulk modulus, at the volume where the RPA's energy is least", "method": {"name": "the RPA on the bulk modulus, starting from the crystal as relaxed in r²SCAN", "program": "our DFT code", "by_quantity": ["bulk modulus: RPA"], "in_general": "Exact exchange plus correlation in the random-phase approximation (RPA), on r²SCAN's orbitals, at five volumes, without vibrations. The ground state's own method gives the curve's shape. Against measurements listed by Goldzak et al. (2022) and Levämäki et al. (2014), it missed on average by 2% for seven simple insulators, 4% for ten nonmagnetic transition metals and 7% for five soft metals. r²SCAN missed by 3, 8 and 6%. VASP gives the exchange and correlation energies, or our DFT code for a soft metal, and in a check the other repeats them. Our own scripts choose the cells, combine and extrapolate the runs, and fit the curve.", "caveats": ["The error is judged from the energies' scatter and their changes with the settings, and from the error of the volume, on which a modulus depends steeply. It leaves out the RPA's own error."]}, "notes": ["The error is judged from the energies' scatter and their changes with the settings, and from the error of the volume, on which a modulus depends steeply. It leaves out the RPA's own error. The calculations went as far as 144 k-points."], "values": {"bulk_modulus_by_the_RPA_in_GPa": 146}, "structure": {"cell": {"a": 3.068, "c": 3.514}, "sites": [["Mg", "1a", 0, 0, 0], ["B", "2d", "1/3", "2/3", 0.5]], "relaxed_in": "r²SCAN", "starting_structure": "a measured one from the Crystallography Open Database"}, "notes_on_the_results": {"notes": ["Our DFT code calculated the energy by the RPA, with exact exchange, on r²SCAN's orbitals, at 7.82, 8.64, 9.55, 10.55 and 11.66 Å³ per atom. The cell's shape changes as it does under a slight pressure in r²SCAN.", "Bulk modulus by the RPA: 146 ± 6 GPa, at zero pressure and without vibrations. That is at 9.59 Å³ per atom, where its energy is least.", "From the same cells r²SCAN gives 149 GPa, at its own 9.55 Å³ per atom. The two methods' own moduli differ by no more than the error, so this doesn't settle which is the larger.", "At those volumes the RPA's energy lies 204, 50, 0, 38 and 151 meV per atom above the lowest of them, and r²SCAN's figures are 198, 47, 0, 42 and 159.", "r²SCAN's curve is scaled and tilted to fit the RPA's energies, which scatter about it by 0.2 meV per atom. The symmetry is kept, so nothing here tests whether the crystal is stable."], "on_the_method": {"uncertainty_of_the_calculation": {"bulk modulus": "5 GPa"}}}, "run_times": {"this_calculation": ["Our DFT code, r²SCAN relaxation in a fixed cell, 5 runs (3 atoms, 9,196 k-points, 1 step): 3 to 6 s each on 16 vCPUs, summing to 20 s.", "Our DFT code, r²SCAN relaxation in a fixed cell, 2 runs (3 atoms, 9,196 k-points, 1 step): 6 to 7 s each on 4 vCPUs (Intel Xeon).", "Our DFT code, RPA@r²SCAN total energy at reduced cutoffs with its ground state, 10 runs (3 atoms, 200 eV response cutoff): from 9 s (48 k-points, 53 empty bands) to 1.7 min (144 k-points, 59 empty bands) on 16 vCPUs, summing to 9.0 min.", "Our DFT code, r²SCAN single point, 5 runs (3 atoms, 5,054 k-points, 800 eV cutoff): 4 to 5 s each on 4 vCPUs (Intel Xeon), summing to 23 s.", "Our DFT code, RPA@r²SCAN total energy with its ground state, 5 runs (3 atoms, 48 k-points, 400 eV response cutoff): from 11 s (151 empty bands) to 23 s (203 empty bands) on 16 vCPUs, summing to 93 s.", "Together these used 2.9 vCPU-hours."]}}